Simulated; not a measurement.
{"formula": "Zr4C3O", "space_group": "Cmmm", "property": "relaxed structure and formation energy", "method": {"name": "r²SCAN", "program": "dft", "known_error": "On alloys and other crystals with few anions or none in our tests, it missed measured formation enthalpies by 0.05 eV per atom and volumes by 1.5% on average. Its competing phases and elements may have used any of our builds. Put on one zero, their energies agreed within 0.13 meV per atom in nine of ten, but about one magnetic run in fifty ended in another state."}, "notes": ["A learned potential took the relaxation's first steps, and DFT finished it. No distortion of lower symmetry was looked for, except any that an order of spins or orbitals brings, so the crystal may be unstable against one.", "The hull is built from a list of measured and predicted phases of these elements, in the same method. Most of those were relaxed by a learned potential and then loosely by DFT, which in a few left the potential's cell as it was.", "In our tests the cohesive energies of 22 transition metals missed by 0.4 eV per atom on average, and a compound carries its elements' errors in proportion.", "The states at the Fermi level are averaged over about 0.1 eV.", "A label such as Zr1 counts that element's sites, in the structure's order.", "The formation energy is relative to ω-Zr (lower in r²SCAN than its usual form), graphite and O₂ molecules.", "Our list of phases has no other structure of this formula, so none was compared."], "values": {"formation_energy_eV_per_atom": -1.527, "energy_above_hull_meV_per_atom": 6, "cohesive_energy_eV_per_atom": 7.58, "band_gap_eV": 0.0, "states_at_fermi_level_per_eV_per_atom": 0.22, "unenhanced_sommerfeld_coefficient_mJ_per_K2_per_mol_of_atoms": 0.53, "density_g_per_cm3": 6.75, "volume_Å3_per_atom": 12.83, "magnetic_order": "none", "dimensions_of_bonding": 3, "is_polar": false, "nearest_neighbours_Å": {"Zr–C": 2.29, "Zr–O": 2.36}, "neighbours": {"Zr1": "4 C (2 at 2.29 and 2 at 2.34 Å) and 2 O at 2.40 Å [ZrC₄O₂ octahedron]", "Zr2": "5 C (1 at 2.31 and 4 at 2.34 Å) and 1 O at 2.36 Å [ZrC₅O octahedron]", "C1": "6 Zr (4 at 2.29 and 2 at 2.31 Å)", "C2": "6 Zr at 2.34 Å", "O": "6 Zr (2 at 2.36 and 4 at 2.40 Å)"}, "shortest_distances_of_other_pairs_Å": {"Zr–Zr": 3.17}, "lowest_mixture_of_other_formulas": [{"formula": "Zr6C5O", "space_group": "C2/m", "share_of_atoms": 0.5, "formation_energy_eV_per_atom": -1.377, "structure_is_from": "Alexandria"}, {"formula": "Zr3C2O", "space_group": "C2/m", "share_of_atoms": 0.5, "formation_energy_eV_per_atom": -1.69, "structure_is_by_analogy": true}], "energy_above_that_mixture_meV_per_atom": 6}, "structure": {"cell": {"a": 6.642, "b": 9.347, "c": 3.306}, "sites": [["Zr", "4g", 0.2611, 0, 0], ["Zr", "4j", 0, 0.2528, 0.5], ["C", "2c", 0.5, 0, 0.5], ["C", "4e", 0.25, 0.25, 0], ["O", "2d", 0, 0, 0.5]], "relaxed_in": "r²SCAN", "before_relaxation": {"source": "a calculated one from the Alexandria database", "space_group": "Cmmm", "cell": {"a": 6.676, "b": 9.396, "c": 3.319}, "sites": [["Zr", "4g", 0.2614, 0, 0], ["Zr", "4j", 0, 0.2531, 0.5], ["C", "2c", 0.5, 0, 0.5], ["C", "4e", 0.25, 0.25, 0], ["O", "2d", 0, 0, 0.5]]}}, "notes_on_the_results": {"notes": ["Through its 4 C and 2 O, Zr1 shares edges with 12 Zr, and corners with 6 Zr (Zr–C/O–Zr 180°). Through its 5 C and 1 O, Zr2 shares edges with 12 Zr, and corners with 6 Zr (Zr–C/O–Zr 180°).", "The relaxed crystal is itself among the listed phases, one from Alexandria.", "No lower state came from starting with parallel spins."]}, "run_times": {"relaxation_and_ground_state": ["The learned potential PET-MAD, first guess at the structure, which DFT may not use (8 atoms): 13 s on 4 vCPUs (Intel Xeon).", "r²SCAN single point, 5 runs (8 atoms): from 7 s (324 k-points, light settings) to 15 s (864 k-points) on 4 vCPUs (AMD EPYC), summing to 52 s.", "r²SCAN relaxation, 2 runs (8 atoms): 8 s (384 k-points, 5 steps) and 9 s (864 k-points, 4 steps) on 16 vCPUs (AMD EPYC).", "r²SCAN single point with band energies (8 atoms, 432 k-points, bands at 336 k-points): 10 s on 16 vCPUs (AMD EPYC).", "Together these used 12 vCPU-minutes."]}}